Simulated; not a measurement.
{"step": "Ru(CH3)Cp(CO)2* + O* → Ru(CH2)Cp(CO)2* + OH*", "covered_by": "O*, 16 in the cell, or 10.1 a nm²", "abbreviations": {"Cp": "cyclopentadienyl, C5H5"}, "face": "Ru(0001)", "about": "Part of a network of reactions for the thermal atomic layer deposition of Ru on itself. The slab was cut from the crystal at rev-vdW-DF2's lattice (a = 2.711, c = 4.276 Å), and is 6.4 Å thick, with its lowest 50% of atoms held. In rev-vdW-DF2's tests of this slab with Cl, CO and an adatom, a finer k-mesh than the energies' moved an energy of adsorption by up to 0.01 eV (0.5%), a wider cell (where the site was the same) by 0.01 eV (0.6%), and more held layers by 0.07 eV (3.3%), where the percentages are of those energies' mean size.", "method": "Plane-wave PAW DFT in our DFT code. rev-vdW-DF2 made the structures and vibrations, from starts that learned potentials proposed, and r²SCAN+rVV10, optB88-vdW and RPBE are single points on those structures. optB88-vdW is close kin to rev-vdW-DF2, so their agreement shows little. RPBE has no dispersion, so it binds large fragments too weakly, to the slab and to each other. A star marks what is adsorbed. Energies are electronic, with no zero-point energy unless they say so. PET-MAD ran with D3 dispersion. The slab is Ru100, with its lowest 50 atoms held, in a cell of 1.59 nm² by 27.5 Å, with a dipole correction. Its k-mesh is 2×2 shifted for structures and 3×3 shifted for energies, which are extrapolated from a Gaussian smearing of 0.2 eV. Each energy had a search for lower electronic states. rev-vdW-DF2's also tested for a magnet, and the other methods have spin only where it found one. In a bond or a structure the slab's atoms are marked (s) and the layer's (l), and z is from the slab's highest atom under the layer alone. Atoms count as bonded within 1.22 times the sum of their covalent radii plus 0.1 Å, and hollows of different stacking aren't told apart. Wavenumbers are with the slab held still, so by the reduced mass the stretch of a bond to one of its atoms is too low, by up to about half where that atom is much the lighter. The layer is held still too, so the stretch of a heavy atom's bond to one of its light atoms can be several times too low. The layer's copies are spectators, and whatever the equation names is added to them. Every structure has that same count, which stay whole on the slab but are arranged anew, and its energy is taken against the layer alone, as its own search arranged it, which needn't be the lowest way. What is added can squeeze the spectators into the rest of a small cell, which can cost more than on a wide face at this coverage. Only a metal atom that is added, bare or in a complex, may bond to spectators, and not if one of its ligands is their like. Any other bond to one counts as another species, and so as another step. Whether such a layer would form, or last at a process's temperature, isn't tested here. Each reactant and product is at its lowest found, in a cell of its own with the whole layer. But Ru(CH3)Cp(CO)2* was sought by landing the free molecule, so a lower form may lie behind a barrier. A path may pass through such a form, and the values still count from the given one.", "the_layer_alone_in_rev-vdW-DF2": {"copies_by_their_bonds": {"O to 3 Ru": 16}}, "search": "The learned potential PET-MAD began 18 scans and 40 guesses with the bonds half made, tried tops in 112 further arrangements of the spectators, and refined the lowest. DFT tried 3 of its lowest paths, and a lower one may exist. Moves between sites, of the spectators too, are taken to be faster than the step.", "known_errors": ["Against 15 barriers of small molecules on Ru, Rh, Ir and NiAl, derived from measurements (three are those of functionals that match molecular beams, one of them RPBE), the mean absolute error was 0.41 eV (46% of the mean size) in rev-vdW-DF2, 0.50 (55%) in r²SCAN+rVV10, 0.35 (39%) in optB88-vdW and 0.16 (18%) in RPBE. On average rev-vdW-DF2 put the 7 from the gas 0.56 eV (77%) too low, the 5 splittings on the surface 0.29 eV (31%) too low and the 3 recombinations 0.28 eV (22%) too high. In rev-vdW-DF2, 29 differences between them of over 0.2 eV (0.87 on average) were 58% off, and 86% had the right sign. So rev-vdW-DF2 missed our pass mark (0.2 eV and 25%, with differences under 50% off and 85% right in sign). RPBE met it. Trends between faces are barely tested. No measured case had a halogen, a precursor or a large ligand, or was on Mo or a silicide.", "In all 26 whole reactions that were checked against tabulated enthalpies (of metal halides, carbonyls and RuO₄), all four methods put the way from the gaseous precursor to the film too far uphill, by a mean 1.6 to 1.9 eV a molecule (47% to 57% of the mean size). Their spread doesn't show this error, and how it's shared among the steps is unknown.", "That check is of clean faces. Among spectators only two values were checked, water's binding among O on Ru and CO's barrier to burning among O on Rh (with 0.44 of a layer, against the measured 0.5), and the mean absolute error was 0.18 eV (20% of the mean size) in rev-vdW-DF2, 0.33 (37%) in r²SCAN+rVV10, 0.18 (21%) in optB88-vdW and 0.27 (30%) in RPBE. These are too few for a pass.", "A lower arrangement may exist. A fragment that is no step's reactant has seldom had such a start.", "Of 161 random states and tops on covered faces, a search twice as long from another seed found one lower by over 0.1 eV for 29 (18%), by 1.12 eV at most, and only a higher one for 25. It found one for 1 of the 2 that had none.", "In 14 random cases with no spin in the narrower cells, VASP's r²SCAN+rVV10 gave the saddles' heights over their two ends within 0.008 eV of this program's on average (1.0% of their mean size), and 0.04 eV at worst."], "outcome": "The top is a saddle that was converged on DFT's forces, with a negative curvature along its mode. DFT relaxations from its two sides gave the structures before and after it. Those could stop at 0.05 eV/Å, so either may be a shelf and no true minimum.", "top_above_the_reactants_eV": {"covered": {"rev-vdW-DF2": 1.83, "r²SCAN+rVV10": 2.2, "optB88-vdW": 1.68, "RPBE": 0.6, "range": "1.60 eV, 101% of their mean size (0.52 eV without RPBE)"}, "clean": {"rev-vdW-DF2": 1.33, "r²SCAN+rVV10": 1.38, "optB88-vdW": 1.41, "RPBE": 1.41}}, "rise_of_the_top_from_the_clean_face_eV": {"rev-vdW-DF2": 2.87, "r²SCAN+rVV10": 3.14, "optB88-vdW": 2.51, "RPBE": 1.84, "range": "1.30 eV, 50% of their mean size (0.63 eV without RPBE)", "signs": "agree"}, "rates": {"about": "By transition-state theory, at kT/h over the highest in free energy of the top and the two sides, with no tunnelling, diffusion or count of equivalent paths. Where two fragments meet, a constant is per site, and is to be multiplied by both coverages. The adsorbate's atoms vibrate harmonically on a rigid slab, with imaginary modes and those under 50 cm⁻¹ raised to that, which understates the entropy of what is loosely bound. They leave out the layer's own vibrations and the entropy of its arrangements. The products apart have no energy here, so no rise to them is counted.", "°C": [200, 300, 400], "forward": {"rev-vdW-DF2_zero_point_change_to_the_top_eV": -0.17, "rev-vdW-DF2_prefactor_over_the_top_at_300_°C_per_s": "5.6e+14", "log10_rate_constant_per_s": {"rev-vdW-DF2": [-3.1, 0.1, 2.4], "r²SCAN+rVV10": [-7.0, -3.1, -0.4], "optB88-vdW": [-1.4, 1.5, 3.5], "RPBE": [10.1, 11.0, 11.6], "range": [17.1, 14.1, 12.0], "range_without_RPBE": [5.6, 4.6, 3.9]}}}, "in_rev-vdW-DF2": {"apart": {"Ru(CH3)Cp(CO)2*": "Ru to 3 Ru; C to 1 Ru; C to 3 Ru; O to 1 Ru", "O*": "O to 3 Ru"}, "along_the_path": {"before": {"eV_against_the_top_on_the_structures_mesh": -1.08, "parting_C2–H3_Å": 1.13, "forming_H3–O20_Å": 2.55, "bonded": "O to 3 Ru"}, "top": {"eV_against_the_top_on_the_structures_mesh": 0.0, "parting_C2–H3_Å": 1.43, "forming_H3–O20_Å": 1.26, "bonded": "C to 1 Ru; O to 2 Ru"}, "after": {"eV_against_the_top_on_the_structures_mesh": -0.63, "parting_C2–H3_Å": 2.54, "forming_H3–O20_Å": 0.99, "bonded": "C to 2 Ru; O to 2 Ru"}}, "at_the_top": {"bonds_to_the_slab_Å": {"C2–Ru(s)": [2.21], "O20–Ru(s)": [2.02, 2.03]}, "own_bonds_Å": {"Ru1–C2": 2.29, "Ru1–C6": 2.3, "Ru1–C8": 2.29, "C6–C8": 1.43, "Ru1–C10": 2.24, "C8–C10": 1.44, "Ru1–C12": 2.23, "C10–C12": 1.43, "Ru1–C14": 2.27, "C6–C14": 1.42, "C12–C14": 1.44, "Ru1–C16": 1.89, "C16–O17": 1.15, "Ru1–C18": 1.87, "C18–O19": 1.15}, "bader_charge_e": -0.37, "bader_charges_e": {"Ru1": 0.83, "C2": -0.52, "C6": -0.07, "C8": -0.1, "C10": -0.09, "C12": -0.09, "C14": -0.11, "C16": 0.95, "O17": -1.09, "C18": 0.95, "O19": -1.1, "O20": -0.89}, "work_function_eV": {"the_layer_alone": 6.42, "with_it": 5.21}, "wavenumbers_cm-1": "1474i 25 28 36 63 71 74 85 91 104 125 187 207 313 333 358 372 414 438 476 483 496 512 516 555 559 576 586 592 809 816 821 824 847 882 908 923 970 987 1000 1041 1045 1070 1105 1226 1241 1295 1340 1342 1405 1409 1984 2024 2902 3035 3141 3144 3153 3158 3164", "to_the_nearest_spectators_Å": ["H5–O(l) 2.34", "H7–O(l) 2.56", "O20–O(l) 2.76"], "structure_Å": "Ru1 0.00 0.00 4.13; C2 0.13 -0.98 2.06; H3 0.25 0.43 1.92; H4 -0.81 -1.54 2.19; H5 1.00 -1.64 2.22; C6 -2.18 0.61 3.74; H7 -2.67 0.47 2.77; C8 -1.46 1.76 4.15; H9 -1.32 2.66 3.56; C10 -0.96 1.51 5.47; H11 -0.38 2.20 6.08; C12 -1.38 0.20 5.86; H13 -1.18 -0.28 6.82; C14 -2.14 -0.36 4.78; H15 -2.62 -1.34 4.76; C16 1.69 0.84 4.04; O17 2.71 1.37 4.07; C18 0.82 -1.56 4.76; O19 1.28 -2.52 5.21; O20 0.32 1.63 1.53; Ru(s) 0.31 -0.73 -0.13; Ru(s) -0.95 1.59 -0.05; Ru(s) 1.60 1.63 -0.04; O(l) 3.01 -2.25 1.20; O(l) -3.61 -1.43 1.34; O(l) -2.32 2.35 1.15"}}, "notes": ["Some of the clean face's values are from a cell of another width.", "The two faces' tops are bound in unlike ways, so their difference includes a change of path."], "doubts": ["Some of these results are doubtful; see the notes after them."], "notes_on_the_results": {"doubts": ["On PET-MAD 16 of 112 starts of Ru(CH3)Cp(CO)2* on the clean face broke up, so it may split as it lands. Its state is only the lowest that stayed whole."]}, "run_times": ["a search for a fragment's layers with the learned potential PET-MAD (137 atoms): 3,325 s on 16 vCPUs (AMD EPYC).", "anneals by molecular dynamics, and relaxations with a learned potential, and not DFT (116 atoms): 103 s on one shared H100.", "relaxations with a learned potential, and not DFT (116 atoms): 1 s on one shared H100.", "rev-vdW-DF2 relaxation of a slab in our DFT code, 4 runs (116 atoms): 72 to 121 s each on 16 vCPUs (AMD EPYC).", "rev-vdW-DF2 single point on a slab in our DFT code, with a search for lower electronic states, 3 runs (116 atoms): 77 to 1,006 s each on 16 vCPUs (AMD EPYC).", "a search for a fragment's poses with the learned potential PET-MAD (119 atoms): 1,992 s on 16 vCPUs (Intel Xeon).", "a search for a step's saddles with the learned potential PET-MAD, 2 runs (120 to 136 atoms): 2,222 to 2,539 s each on 16 vCPUs (AMD EPYC).", "a search for a fragment's poses among spectators with the learned potential PET-MAD (135 atoms): 1,080 s on 16 vCPUs (AMD EPYC).", "rev-vdW-DF2 search for a saddle and its ends in our DFT code, with the learned potential PET-MAD choosing the steps (136 atoms): 4,390 s on 16 vCPUs (Intel Xeon).", "r²SCAN+rVV10 single point on a slab in our DFT code, with a search for lower electronic states, 2 runs (116 to 136 atoms): 572 to 1,277 s each on 16 vCPUs (AMD EPYC, Intel Xeon).", "optB88-vdW single point on a slab in our DFT code, with a search for lower electronic states, 2 runs (116 to 136 atoms): 109 to 221 s each on 16 vCPUs (AMD EPYC, Intel Xeon).", "RPBE single point on a slab in our DFT code, with a search for lower electronic states, 2 runs (116 to 136 atoms): 77 to 220 s each on 16 vCPUs (AMD EPYC, Intel Xeon).", "a run of our DFT code that needed more memory (136 atoms): 2,810 s on 16 vCPUs (Intel Xeon).", "rev-vdW-DF2 single point on a slab in our DFT code, with a search for lower electronic states (136 atoms): 436 s on 32 vCPUs (AMD EPYC).", "rev-vdW-DF2 force constants of an adsorbate by finite differences in our DFT code, 4 runs (136 atoms): 1,093 to 3,891 s each on 16 vCPUs (AMD EPYC, Intel Xeon)."]}